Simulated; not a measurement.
{"material": "Hf0.5Zr0.5O2 with Nb on 6.25% of the cation sites and N on 3.12% of the anion sites, stress-free", "series": ["Hf0.5Zr0.5O2 with n Nb on cation sites and n N on anion sites, in a cell of 32 formula units, stress-free: the number n changes", "Fluorite oxides with 2 Nb on cation sites and 2 N on anion sites, in a cell of 32 formula units, stress-free: the host changes", "Hf0.5Zr0.5O2 with 2 X on cation sites and 2 N on anion sites, in a cell of 32 formula units, stress-free: the element X changes"], "method": "Plane-wave PAW DFT in our DFT code, with static nuclei, in a neutral periodic cell of 32 formula units, Hf15Zr15Nb2O62N2. Structures were searched with the learned potential PET-MAD, which also proposed the steps, and relaxed on r²SCAN+rVV10's forces at the k-point (¼, ¼, ¼). Values in r²SCAN, PBEsol and LDA are each relaxed again in that functional, on its own lattice, and HSE06's are single points on the r²SCAN+rVV10 structures. Energies, gaps and charges are taken on four k-points that include Γ, after a search for lower electronic states, which also tries spin in the main method, and in the others if the gap is narrow. A gap is between the last filled and the first empty level there, a defect's included. The smooth cutoff is centred at 570 eV, or 510 eV in HSE06. The cell's edges are free and its angles held, but for the monoclinic phase's own. The polar phase's long axis is a, its polar and spacer layers alternate along b, and its polar axis is c. Space groups are those of the pure oxides. Each phase was tested for a plateau by relaxing its atoms further, towards 0.001 eV/Å, and then its cell if they moved, and any fall of over 0.5 meV per formula unit was kept. The cations are in one fixed quasi-random arrangement. Coordinations are Hoppe's effective ones, with their weighted bond lengths. PET-MAD tried each compensating vacancy or guest anion on each site in turn, separately in each stress-free phase. The search for the tetragonal phase leans against forms in which Hf and Zr lose their eighth bond, and of two searches for a sevenfold phase, one that keeps it whole is preferred to one that half collapses. Two cells' levels are lined up by the mean electrostatic potential at their O atoms. There is no vibrational, surface or interface energy.", "known_errors": ["The checks against measurements give mean differences, for r²SCAN+rVV10 unless another method is named. Our marks were set beforehand. A value's is in brackets, and changes between compositions or stresses have to be within 50% of their size, with 80% going the right way.", "The polar phase's lattice constants, against measured ones of HfO2 with Ce, Y or Zr and of ZrO2: 0.6% off on 16 values (mark 1%). This met our marks.", "The HSE06 gap, against a film of Hf0.5Zr0.5O2: 6% too high on 1 value (mark 10%). This met our marks.", "The tetragonal phase's energy over the monoclinic's at 0 K, against the heats of that change in hot HfO2 and ZrO2: 28% too high on 2 values (mark 30%); the change is 98% off. This missed our marks.", "Whether the dopants with which one lab found a high remanent polarisation (Y, La, Sr, Ba, Nd, Sm and Er) favour polar over monoclinic HfO2, at 6.25%, more than those with a low one (Al, Ga, In, Mg, Co and Ni): 42 of 42 pairs go the right way. This met our marks. The order within either group wasn't tested.", "Which way HfO2's phases move with more Y, Sr, Ba, Mg or Ce, against experiment: 5 of 6 go the right way. This met our marks. The wrong one is Mg's.", "Other dopants weren't checked, nor the effects of vacancies or strain.", "VASP's r²SCAN+rVV10 differs by 6% on 23 energies (of 36 meV per formula unit on average).", "In undoped crystals, on 33 energies (of 47 meV per formula unit on average), the differences from the RPA are 6% for r²SCAN+rVV10, 33% for r²SCAN, 13% for PBEsol, 35% for LDA and 50% for HSE06.", "A doped cell's stress-free phases are searched twice, the second time harder. So a lower form may remain.", "Another quasi-random arrangement of the dopants changed 84 energies between phases by 24% on average, and 28 meV per formula unit at most."], "doubts": ["Some of these results are doubtful; see the notes after them."], "energy_over_the_polar_phase_meV_per_formula_unit": {"monoclinic (P2₁/c)": {"r²SCAN+rVV10": -45.2, "r²SCAN": -62.0, "PBEsol": -63.4, "LDA": -51.8, "HSE06": -73.3, "methods_agree_on_the_sign": "yes"}, "antipolar orthorhombic (Pbca)": {"r²SCAN+rVV10": -14.8, "r²SCAN": -10.6, "PBEsol": -13.3, "LDA": -15.8, "HSE06": -8.6, "methods_agree_on_the_sign": "yes"}, "tetragonal (P4₂/nmc)": {"r²SCAN+rVV10": 45.1, "r²SCAN": 44.5, "PBEsol": 44.6, "LDA": 36.6, "HSE06": 43.5, "methods_agree_on_the_sign": "yes"}, "non-polar orthorhombic (Pbcn)": {"r²SCAN+rVV10": 74.8, "r²SCAN": 33.8, "PBEsol": 75.9, "HSE06": 7.8, "methods_agree_on_the_sign": "yes among these, but there is no value in LDA"}}, "lowest_of_these": {"r²SCAN+rVV10": "monoclinic", "r²SCAN": "monoclinic", "PBEsol": "monoclinic", "LDA": "monoclinic", "HSE06": "monoclinic"}, "r²SCAN+rVV10_over_the_polar_phase_in_two_other_quasi_random_arrangements_searched_once_meV_per_formula_unit": [{"monoclinic": -46.2, "antipolar": -19.2, "tetragonal": 51.9, "Pbcn": 80.8}, {"monoclinic": -44.5, "antipolar": -14.0, "tetragonal": 45.5, "Pbcn": 76.5}], "changes": {"from": "Hf0.5Zr0.5O2, stress-free", "the monoclinic (P2₁/c) phase's energy over the polar phase's, in meV per formula unit": {"r²SCAN+rVV10": -6.3, "r²SCAN": -6.3, "PBEsol": -7.0, "LDA": -7.6, "HSE06": -7.7, "methods_agree_on_the_sign": "yes"}, "the antipolar orthorhombic (Pbca) phase's energy over the polar phase's, in meV per formula unit": {"r²SCAN+rVV10": 2.0, "r²SCAN": 2.4, "PBEsol": 0.7, "LDA": 0.1, "HSE06": 1.9, "methods_agree_on_the_sign": "too close to tell"}, "the tetragonal (P4₂/nmc) phase's energy over the polar phase's, in meV per formula unit": {"r²SCAN+rVV10": -8.8, "r²SCAN": -11.9, "PBEsol": -5.9, "LDA": -2.6, "HSE06": -10.7, "methods_agree_on_the_sign": "yes"}, "the non-polar orthorhombic (Pbcn) phase's energy over the polar phase's, in meV per formula unit": {"r²SCAN+rVV10": -13.5, "r²SCAN": -12.7, "PBEsol": -9.6, "HSE06": -11.7, "methods_agree_on_the_sign": "yes among these, but there is no value in LDA"}, "the polar phase's gap, in eV": {"r²SCAN+rVV10": -1.03, "r²SCAN": -1.01, "PBEsol": -0.89, "LDA": -0.92, "HSE06": -1.18, "methods_agree_on_the_sign": "yes"}, "the polar phase's last filled and first empty levels, in eV": {"HSE06": [0.44, -0.73]}}, "phases": {"polar orthorhombic (Pca2₁)": {"search": "PET-MAD relaxed 171 starts, of which 171 kept this phase, and r²SCAN+rVV10 refined 18.", "r²SCAN+rVV10": {"a_b_c_A": [5.251, 5.029, 5.062], "volume_per_cation_site_A3": 33.42, "by_element": {"Nb": {"coordination": 6.2, "bond_A": 2.052, "bader_charge_e": 2.78}, "Hf": {"coordination": 6.8, "bond_A": 2.134, "bader_charge_e": 2.72}, "Zr": {"coordination": 6.7, "bond_A": 2.145, "bader_charge_e": 2.69}, "O": {"coordination": 3.4, "bond_A": 2.133, "bader_charge_e": -1.35}, "N": {"coordination": 3.3, "bond_A": 2.082, "bader_charge_e": -1.58}}, "mean_anion_shifts_from_fluorite_A": {"tetragonal_along_a": 0.36, "polar_along_c": 0.282, "antipolar_along_c": 0.28}, "rms_shift_from_the_pure_phase_A": 0.05}, "r²SCAN": {"a_b_c_A": [5.268, 5.041, 5.077]}, "PBEsol": {"a_b_c_A": [5.241, 5.024, 5.054]}, "LDA": {"a_b_c_A": [5.195, 4.986, 5.012]}, "gap_eV": {"r²SCAN+rVV10": 3.55, "r²SCAN": 3.57, "PBEsol": 3.14, "LDA": 3.13, "HSE06": 4.54}, "lowest_sites_found": [{"what": "N", "bonded_sites": ["Hf", "Hf", "Hf", "Nb"], "nearest_dopant_A": 2.1}, {"what": "N", "bonded_sites": ["Hf", "Nb", "Zr", "Zr"], "nearest_dopant_A": 2.1}]}, "monoclinic (P2₁/c)": {"search": "PET-MAD relaxed 171 starts, of which 171 kept this phase, and r²SCAN+rVV10 refined 18.", "r²SCAN+rVV10": {"a_b_c_A": [5.289, 5.106, 5.19], "angles_deg": [90.0, 90.0, 99.3], "volume_per_cation_site_A3": 34.58, "by_element": {"Nb": {"coordination": 6.3, "bond_A": 2.057, "bader_charge_e": 2.78}, "Hf": {"coordination": 6.7, "bond_A": 2.128, "bader_charge_e": 2.72}, "Zr": {"coordination": 6.7, "bond_A": 2.14, "bader_charge_e": 2.67}, "O": {"coordination": 3.4, "bond_A": 2.13, "bader_charge_e": -1.34}, "N": {"coordination": 3.6, "bond_A": 2.113, "bader_charge_e": -1.61}}}, "r²SCAN": {"a_b_c_A": [5.319, 5.127, 5.188], "angles_deg": [90.0, 90.0, 99.5]}, "PBEsol": {"a_b_c_A": [5.289, 5.106, 5.179], "angles_deg": [90.0, 90.0, 99.7]}, "LDA": {"a_b_c_A": [5.236, 5.063, 5.146], "angles_deg": [90.0, 90.0, 99.6]}, "gap_eV": {"r²SCAN+rVV10": 3.49, "r²SCAN": 3.51, "PBEsol": 3.09, "LDA": 3.09, "HSE06": 4.48}, "last_filled_and_first_empty_levels'_shifts_from_the_polar_phase_eV": {"HSE06": [-0.06, -0.13]}, "lowest_sites_found": [{"what": "N", "bonded_sites": ["Hf", "Nb", "Zr", "Zr"], "nearest_dopant_A": 2.1}, {"what": "N", "bonded_sites": ["Hf", "Nb", "Zr", "Zr"], "nearest_dopant_A": 2.2}]}, "antipolar orthorhombic (Pbca)": {"search": "PET-MAD relaxed 171 starts, of which 171 kept this phase, and r²SCAN+rVV10 refined 18.", "r²SCAN+rVV10": {"a_b_c_A": [5.232, 5.005, 5.063], "volume_per_cation_site_A3": 33.15, "by_element": {"Nb": {"coordination": 6.7, "bond_A": 2.068, "bader_charge_e": 2.79}, "Hf": {"coordination": 6.9, "bond_A": 2.135, "bader_charge_e": 2.73}, "Zr": {"coordination": 6.8, "bond_A": 2.15, "bader_charge_e": 2.68}, "N": {"coordination": 3.8, "bond_A": 2.107, "bader_charge_e": -1.58}, "O": {"coordination": 3.4, "bond_A": 2.136, "bader_charge_e": -1.35}}}, "r²SCAN": {"a_b_c_A": [5.242, 5.018, 5.077]}, "PBEsol": {"a_b_c_A": [5.226, 4.999, 5.055]}, "LDA": {"a_b_c_A": [5.187, 4.961, 5.014]}, "gap_eV": {"r²SCAN+rVV10": 3.5, "r²SCAN": 3.49, "PBEsol": 3.08, "LDA": 3.09, "HSE06": 4.5}, "last_filled_and_first_empty_levels'_shifts_from_the_polar_phase_eV": {"HSE06": [-0.12, -0.17]}, "lowest_sites_found": [{"what": "N", "bonded_sites": ["Nb", "Zr", "Zr", "Zr"], "nearest_dopant_A": 2.2}, {"what": "N", "bonded_sites": ["Hf", "Nb", "Zr", "Zr"], "nearest_dopant_A": 2.2}]}, "tetragonal (P4₂/nmc)": {"search": "PET-MAD relaxed 171 starts, of which 171 kept this phase, and r²SCAN+rVV10 refined 18.", "r²SCAN+rVV10": {"a_b_c_A": [5.201, 5.064, 5.065], "volume_per_cation_site_A3": 33.35, "by_element": {"Nb": {"coordination": 4.4, "bond_A": 1.945, "bader_charge_e": 2.73}, "Hf": {"coordination": 6.5, "bond_A": 2.134, "bader_charge_e": 2.73}, "Zr": {"coordination": 6.7, "bond_A": 2.154, "bader_charge_e": 2.69}, "O": {"coordination": 3.2, "bond_A": 2.134, "bader_charge_e": -1.35}, "N": {"coordination": 2.6, "bond_A": 2.023, "bader_charge_e": -1.57}}, "rms_shift_from_the_pure_phase_A": 0.12, "share_of_Hf_and_Zr_with_eight_bonds_of_those_that_vacancies_allow": 0.97}, "r²SCAN": {"a_b_c_A": [5.237, 5.075, 5.095]}, "PBEsol": {"a_b_c_A": [5.183, 5.056, 5.057]}, "LDA": {"a_b_c_A": [5.11, 5.014, 5.017]}, "gap_eV": {"r²SCAN+rVV10": 3.79, "r²SCAN": 3.81, "PBEsol": 3.37, "LDA": 3.32, "HSE06": 4.79}, "last_filled_and_first_empty_levels'_shifts_from_the_polar_phase_eV": {"HSE06": [-0.1, 0.15]}, "lowest_sites_found": [{"what": "N", "bonded_sites": ["Hf", "Hf", "Nb", "Zr"], "nearest_dopant_A": 2.1}, {"what": "N", "bonded_sites": ["Hf", "Nb", "Zr", "Zr"], "nearest_dopant_A": 2.1}]}, "non-polar orthorhombic (Pbcn)": {"search": "PET-MAD relaxed 171 starts, of which 171 kept this phase, and r²SCAN+rVV10 refined 16.", "r²SCAN+rVV10": {"a_b_c_A": [5.688, 4.946, 5.193], "volume_per_cation_site_A3": 36.52, "by_element": {"Nb": {"coordination": 5.1, "bond_A": 1.985, "bader_charge_e": 2.75}, "Hf": {"coordination": 5.8, "bond_A": 2.083, "bader_charge_e": 2.73}, "Zr": {"coordination": 5.8, "bond_A": 2.096, "bader_charge_e": 2.7}, "O": {"coordination": 2.9, "bond_A": 2.085, "bader_charge_e": -1.35}, "N": {"coordination": 2.3, "bond_A": 1.967, "bader_charge_e": -1.54}}}, "r²SCAN": {"a_b_c_A": [5.732, 4.938, 5.217]}, "PBEsol": {"a_b_c_A": [5.694, 4.937, 5.187]}, "gap_eV": {"r²SCAN+rVV10": 3.82, "r²SCAN": 3.79, "PBEsol": 3.4, "HSE06": 4.84}, "last_filled_and_first_empty_levels'_shifts_from_the_polar_phase_eV": {"HSE06": [-0.1, 0.19]}, "lowest_sites_found": [{"what": "N", "bonded_sites": ["Hf", "Hf", "Nb"], "nearest_dopant_A": 2.0}, {"what": "N", "bonded_sites": ["Hf", "Nb", "Zr"], "nearest_dopant_A": 2.0}]}}, "r²SCAN+rVV10_structure_of_the_polar_phase": {"cell_A": [[10.501, 0.0, 0.0], [0.0, 10.058, 0.0], [0.0, 0.0, 10.124]], "fractional_positions": {"Nb": "0.0090 0.0152 0.0035; 0.2415 0.5151 0.2547", "Hf": "0.0160 0.0089 0.4995; 0.9821 0.2409 0.7468; 0.0151 0.5069 0.4991; 0.9842 0.7419 0.2515; 0.2660 0.2410 0.5003; 0.2661 0.7381 0.4975; 0.4861 0.2436 0.2532; 0.4836 0.2418 0.7498; 0.5173 0.5085 0.9986; 0.5152 0.5089 0.4987; 0.4828 0.7374 0.2497; 0.7322 0.0091 0.7486; 0.7678 0.2381 0.9994; 0.7652 0.2405 0.4991; 0.7646 0.7435 0.0028", "Zr": "0.9856 0.2403 0.2491; 0.0157 0.5060 0.0022; 0.9847 0.7416 0.7491; 0.2354 0.0064 0.2498; 0.2333 0.0063 0.7511; 0.2651 0.2432 0.0003; 0.2343 0.5084 0.7486; 0.2657 0.7431 0.9982; 0.5152 0.0095 0.0020; 0.5148 0.0084 0.4989; 0.4847 0.7407 0.7487; 0.7359 0.0093 0.2480; 0.7349 0.5078 0.2498; 0.7347 0.5078 0.7517; 0.7653 0.7419 0.4997", "O": "0.1367 0.1411 0.1250; 0.1170 0.1430 0.3768; 0.1326 0.1455 0.6269; 0.1077 0.1428 0.8800; 0.0675 0.4102 0.1801; 0.1828 0.4084 0.4252; 0.0660 0.4090 0.6773; 0.1829 0.4092 0.9283; 0.1417 0.6407 0.1320; 0.1146 0.6410 0.3747; 0.1328 0.6446 0.6244; 0.1147 0.6459 0.8784; 0.0664 0.9069 0.1729; 0.1812 0.9067 0.4273; 0.0649 0.9109 0.6788; 0.1829 0.9135 0.9327; 0.3855 0.1138 0.1272; 0.3656 0.1064 0.3752; 0.3829 0.1059 0.6257; 0.3636 0.1087 0.8758; 0.3139 0.3504 0.1873; 0.4350 0.3359 0.4359; 0.3153 0.3391 0.6804; 0.4334 0.3409 0.9311; 0.3841 0.6047 0.1208; 0.3834 0.6053 0.6237; 0.3667 0.6056 0.8737; 0.3198 0.8417 0.1773; 0.4326 0.8390 0.4294; 0.3148 0.8391 0.6792; 0.4330 0.8419 0.9285; 0.6338 0.1480 0.1255; 0.6168 0.1460 0.3746; 0.6326 0.1464 0.6254; 0.6161 0.1450 0.8748; 0.5643 0.4116 0.1810; 0.6821 0.4095 0.4301; 0.5646 0.4112 0.6830; 0.6843 0.4107 0.9333; 0.6337 0.6449 0.1246; 0.6164 0.6457 0.3753; 0.6335 0.6432 0.6251; 0.6161 0.6460 0.8766; 0.5659 0.9105 0.1815; 0.6846 0.9123 0.4343; 0.5658 0.9113 0.6812; 0.6847 0.9114 0.9310; 0.8666 0.1054 0.3762; 0.8822 0.1044 0.6232; 0.8662 0.1054 0.8699; 0.8171 0.3409 0.1774; 0.9313 0.3398 0.4316; 0.8151 0.3383 0.6793; 0.9313 0.3432 0.9239; 0.8868 0.6087 0.1255; 0.8673 0.6047 0.3758; 0.8847 0.6044 0.6256; 0.8649 0.6139 0.8770; 0.8141 0.8349 0.1859; 0.9347 0.8399 0.4299; 0.8160 0.8397 0.6837; 0.9355 0.8519 0.9372", "N": "0.3616 0.5992 0.3695; 0.8898 0.1006 0.1190"}}, "notes_on_the_results": {"doubts": ["Of the Hf and Zr that could have eight bonds in the tetragonal cell, fewer keep them in r²SCAN (53%) than in r²SCAN+rVV10 (97%). So that cell has distorted there, and part of the difference between the functionals is one of structure.", "In LDA, the Pbcn phase relaxed to a structure nearer to the tetragonal phase. It ended 0.08 Å rms from the pure tetragonal phase, with 0 atoms over 0.7 Å from its sites, and 6% of the way to the polar phase."]}, "run_times": ["one phase's search with PET-MAD, and its r²SCAN+rVV10 relaxations in our DFT code, 20 runs (96 atoms): 537 to 2,991 s each on 8 vCPUs (AMD EPYC, AMD EPYC 9755, Intel Xeon).", "tighter r²SCAN+rVV10 relaxations of the phases in our DFT code, 15 runs (96 atoms): 48 to 342 s each on 8 vCPUs (AMD EPYC, Intel Xeon).", "r²SCAN+rVV10 single points in our DFT code, with a search for lower electronic states and Bader charges (96 atoms): 2,005 s on 8 vCPUs (Intel Xeon).", "the phases, bands and saddle relaxed again in r²SCAN, in our DFT code, with steps from PET-MAD (96 atoms): 2,242 s on 8 vCPUs (Intel Xeon).", "tighter r²SCAN relaxations of the phases in our DFT code (96 atoms): 257 s on 8 vCPUs (AMD EPYC).", "r²SCAN single points in our DFT code, with a search for lower electronic states (96 atoms): 743 s on 8 vCPUs (AMD EPYC).", "the phases, bands and saddle relaxed again in PBEsol, in our DFT code, with steps from PET-MAD (96 atoms): 1,429 s on 8 vCPUs (AMD EPYC).", "tighter PBEsol relaxations of the phases in our DFT code (96 atoms): 541 s on 8 vCPUs (Intel Xeon).", "PBEsol single points in our DFT code, with a search for lower electronic states (96 atoms): 310 s on 8 vCPUs (Intel Xeon).", "the phases, bands and saddle relaxed again in LDA, in our DFT code, with steps from PET-MAD (96 atoms): 1,774 s on 8 vCPUs (Intel Xeon).", "tighter LDA relaxations of the phases in our DFT code (96 atoms): 164 s on 8 vCPUs (AMD EPYC).", "LDA single points in our DFT code, with a search for lower electronic states (96 atoms): 199 s on 8 vCPUs (Intel Xeon).", "HSE06 single points in our DFT code, with a search for lower electronic states (96 atoms): 1,978 s on 16 vCPUs (AMD EPYC).", "r²SCAN+rVV10 single points in our DFT code, with a search for lower electronic states, 3 runs (96 atoms): 238 to 612 s each on 8 vCPUs (Intel Xeon).", "HSE06 single points in our DFT code, with a search for lower electronic states (96 atoms): 80 s on one H100."]}